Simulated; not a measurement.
{"material": "amorphous SiO₂/largely crystalline HfO₂ with an oxide layer of 50% Ce and 50% Cs, at 3.6×10¹⁴ cations/cm²", "family": "thinner and thicker dipole layers between amorphous silica and largely crystalline hafnia", "design": {"dopant": "Ce", "codopant": "Cs", "share": 50, "cations": 4}, "added_cations_1e14_per_cm2": {"Ce": 1.81, "Cs": 1.81}, "method": "Learned potentials made this structure. NEP89 quenched the two films, and PET-MAD relaxed them, and then, with every mass set to 25 u, melted the middle of the stack at 5000 K, held it at 3200 K for 4.5 ps, cooled it to 1400 K in 9 ps and then to 100 K, and relaxed it. r²SCAN at 500 eV (PAW, Γ point, dipole correction) then relaxed it for up to 12 steps, towards 0.12 eV/Å. Atoms tagged 0 stayed where the potentials put them, and those tagged 2 moved as one body. The undoped stacks' and crystalline oxides' values were calculated beforehand in the DFT code, with the same PAW files. A threshold shift is the vacuum step of a blank, which is the same stack with a layer of HfO₂, less this stack's. The blank's layer has as many cations as this one. What HSE06 adds to the blank is taken from a blank with eight. No cell was tested for whether bonds still join the silica to the hafnia.", "check_against_measurements": "At this dose the method failed its check. With La, Al and Y, mean shifts from the blank were 0.165 V off, where predicting no shift gives 0.166, though the three came out in the measured order. From the stack with no layer, which wasn't the check's zero, they were 0.05 V off. The measured values were interpolated or scaled from other doses, and the other elements and quantities are unchecked at this one. No measured shift was compared for Ce. No measured shift was compared for Cs.", "limits": "There is no silicon channel, gate metal or fixed charge, and the layer was put at the interface by hand. The potentials have no explicit long-range electrostatics. PET-MAD's energies favour large dipoles more than r²SCAN's do, so it probably exaggerates differences between layers. The slab's free faces can set its gap. The melt's height is fixed by an assumed volume for each oxide, which the added thickness mostly repeats.", "note": "This is one small glass. Its step scatters from glass to glass by 0.6 to 1.2 V, depending on the layer, so only the mean of many is a prediction. A state's shares are as the DFT code divides it among the atoms, and another division would give other shares.", "zero_of_the_shifts": "The blank only adds HfO₂ to HfO₂, which should shift nothing, yet its vacuum step lies 0.21 ± 0.05 V from that of the stack with no layer, for an unknown cause. So the zero of these shifts is unsure by about that much, and those from the blank were mostly more negative than the measured ones.", "threshold_shift_of_all_cells_V": {"mean": -0.886, "standard_error": 0.075, "cells": 119, "mean_from_the_stack_with_no_layer": -0.658}, "r2SCAN": {"vacuum_step_hafnia_less_silica_eV": -1.3, "slab_gap_eV": 1.004, "highest_filled_state_shares": {"O": 0.93, "Si": 0.05, "Hf": 0.0, "Ce": 0.0, "Cs": 0.01}, "lowest_empty_state_shares": {"O": 0.04, "Si": 0.0, "Hf": 0.0, "Ce": 0.95, "Cs": 0.0}, "threshold_shift_V": -0.21, "largest_force_left_eV_per_angstrom": 0.109, "dopants": {"Ce": {"effective_coordination_number": 4.46, "oxygen_bond_angstrom": 2.201, "share_of_its_oxygens_on_Si": 0.27, "share_of_its_oxygens_on_Hf": 0.82}, "Cs": {"effective_coordination_number": 6.97, "oxygen_bond_angstrom": 3.207, "share_of_its_oxygens_on_Si": 0.56, "share_of_its_oxygens_on_Hf": 0.5}}, "Si_O_Si_bridges": 45, "oxygens_on_one_Si": 6, "O_O_bonds": 0}, "structure_from_the_learned_potentials": {"cell_angstrom": [10.5, 10.5, 28.0], "elements": "O O O O O O Si O Si Si Si O O O O O Si Si Si O O O O O O Si Si Si O O O Si O O O O Si O O O O Si O O O O Si Si O O Si Si O O Si O O O O O Si Si Si Si O O O Si O O O Si O O Hf O O Hf O Hf O O O Hf O Hf O O O O Hf O Hf Hf Hf Hf O O O O O O Hf O O O Hf O Hf O O O O Hf O O Hf Hf O O O Hf O O Hf O Hf O O O Hf Hf O O O Hf Hf O O O O Hf O O Ce O O O Ce O Cs O Cs", "tags": "101110011011010001010010011000100001011110010000100011110011111001010101211122122221221112212111211211222111121122221212211221122111221221112221111111111", "positions_angstrom": [[7.888, 2.231, 10.146], [5.072, 6.774, 6.355], [5.534, 6.03, 9.735], [8.523, 4.125, 11.771], [0.68, 8.444, 11.912], [7.881, 7.636, 6.018], [1.552, 8.604, 6.361], [6.69, 8.278, 10.728], [4.045, 5.486, 9.674], [4.148, 9.952, 6.193], [7.386, 9.748, 10.697], [3.401, 6.455, 10.831], [2.979, 3.093, 6.262], [4.275, 2.051, 12.127], [3.766, 5.393, 8.085], [9.77, 1.144, 8.45], [4.413, 2.364, 6.494], [4.389, 10.235, 14.561], [8.202, 1.289, 8.854], [3.784, 3.966, 10.202], [1.189, 4.68, 7.844], [5.832, 3.13, 6.186], [3.851, 0.449, 10.199], [2.469, 7.542, 7.225], [9.342, 5.638, 5.297], [0.578, 6.928, 11.392], [4.697, 0.553, 11.598], [9.357, 4.074, 5.744], [6.7, 7.83, 8.21], [0.802, 9.751, 7.224], [0.913, 6.724, 9.795], [0.252, 5.694, 8.705], [4.373, 0.968, 5.646], [9.897, 6.681, 7.705], [2.63, 5.498, 5.762], [7.938, 6.103, 9.823], [3.447, 0.871, 8.647], [7.295, 2.236, 13.022], [0.357, 0.603, 12.262], [6.051, 3.741, 11.324], [9.57, 6.439, 11.714], [7.42, 2.819, 6.466], [1.883, 1.278, 8.464], [3.811, 4.585, 12.692], [0.444, 3.66, 5.656], [4.423, 2.023, 8.082], [1.805, 4.212, 6.387], [0.62, 0.262, 8.463], [4.843, 8.832, 15.322], [3.784, 10.035, 7.786], [9.432, 7.019, 6.165], [6.34, 7.835, 6.632], [4.502, 10.129, 12.916], [9.96, 4.663, 9.68], [6.703, 7.088, 9.628], [1.443, 5.873, 12.302], [8.34, 2.939, 5.058], [7.462, 1.465, 7.399], [3.324, 7.044, 13.574], [6.281, 0.292, 11.302], [4.485, 3.559, 11.613], [8.939, 5.297, 10.764], [3.071, 6.021, 12.378], [3.541, 6.37, 6.81], [8.438, 3.956, 7.142], [7.68, 10.292, 9.215], [2.795, 9.296, 5.488], [7.433, 2.935, 11.581], [5.598, 9.187, 6.068], [0.504, 9.886, 9.817], [0.24, 7.899, 5.621], [10.5, 9.881, 11.385], [7.862, 3.06, 20.924], [1.084, 3.339, 17.084], [2.5, 6.523, 18.76], [8.984, 1.32, 19.163], [7.861, 10.062, 20.925], [4.023, 1.307, 21.421], [3.731, 6.674, 17.038], [1.358, 6.556, 22.516], [7.905, 1.309, 22.881], [10.39, 6.558, 21.123], [10.389, 3.058, 21.125], [7.634, 2.959, 18.812], [2.652, 4.806, 22.893], [1.358, 3.056, 22.517], [1.28, 8.468, 18.762], [6.647, 2.376, 17.075], [1.271, 4.798, 19.189], [7.905, 4.808, 22.88], [6.612, 3.055, 22.511], [4.002, 3.036, 17.328], [9.275, 4.807, 21.409], [2.456, 3.085, 18.661], [5.131, 4.912, 17.13], [7.704, 10.037, 18.819], [0.212, 1.306, 22.937], [1.082, 6.454, 17.211], [8.664, 1.661, 15.37], [5.466, 1.305, 22.942], [6.483, 4.682, 18.637], [3.813, 8.214, 19.239], [1.358, 10.055, 22.517], [0.211, 4.807, 22.939], [2.612, 6.56, 20.935], [6.329, 10.041, 17.295], [10.354, 4.852, 17.781], [8.978, 4.858, 19.343], [5.091, 1.206, 17.666], [10.388, 10.056, 21.126], [9.018, 3.349, 17.359], [1.316, 1.166, 18.437], [5.136, 10.056, 21.13], [6.612, 6.555, 22.51], [2.653, 1.31, 22.894], [5.465, 8.305, 22.942], [5.14, 8.36, 17.518], [9.275, 1.307, 21.409], [3.728, 1.346, 19.302], [2.61, 3.061, 20.934], [7.863, 6.56, 20.924], [7.592, 6.526, 18.772], [3.736, 10.047, 17.396], [2.653, 8.308, 22.891], [4.025, 8.306, 21.42], [9.022, 8.255, 19.278], [10.234, 8.139, 17.52], [5.465, 4.806, 22.942], [7.904, 8.308, 22.879], [5.926, 4.198, 15.434], [2.457, 10.104, 18.898], [6.785, 2.426, 15.009], [0.211, 8.305, 22.939], [5.136, 3.056, 21.13], [6.523, 8.287, 19.064], [6.612, 10.055, 22.511], [9.276, 8.306, 21.409], [9.139, 9.902, 17.303], [6.413, 1.246, 19.227], [5.251, 1.021, 15.166], [5.137, 6.555, 21.128], [4.023, 4.806, 21.421], [2.61, 10.062, 20.935], [3.772, 4.901, 19.096], [2.492, 8.107, 15.252], [8.816, 9.634, 11.452], [9.028, 6.498, 17.306], [6.265, 6.68, 17.142], [10.051, 1.467, 16.948], [0.578, 8.733, 15.779], [8.15, 9.162, 14.351], [2.784, 10.192, 14.811], [0.848, 2.942, 13.355]]}, "structure_after_r2SCAN": {"cell_angstrom": [10.5, 10.5, 28.0], "elements": "O O O O O O Si O Si Si Si O O O O O Si Si Si O O O O O O Si Si Si O O O Si O O O O Si O O O O Si O O O O Si Si O O Si Si O O Si O O O O O Si Si Si Si O O O Si O O O Si O O Hf O O Hf O Hf O O O Hf O Hf O O O O Hf O Hf Hf Hf Hf O O O O O O Hf O O O Hf O Hf O O O O Hf O O Hf Hf O O O Hf O O Hf O Hf O O O Hf Hf O O O Hf Hf O O O O Hf O O Ce O O O Ce O Cs O Cs", "tags": "101110011011010001010010011000100001011110010000100011110011111001010101211122122221221112212111211211222111121122221212211221122111221221112221111111111", "positions_angstrom": [[7.837, 2.299, 10.065], [5.072, 6.774, 6.355], [5.553, 6.033, 9.776], [8.513, 4.155, 11.752], [0.682, 8.467, 11.913], [7.881, 7.636, 6.018], [1.552, 8.604, 6.361], [6.822, 8.235, 10.744], [4.112, 5.379, 9.644], [4.148, 9.952, 6.193], [7.454, 9.74, 10.716], [3.327, 6.279, 10.742], [2.979, 3.093, 6.262], [4.332, 1.926, 12.126], [3.766, 5.393, 8.085], [9.77, 1.144, 8.45], [4.413, 2.364, 6.494], [4.49, 9.897, 14.41], [8.202, 1.289, 8.854], [3.934, 3.834, 10.127], [1.189, 4.68, 7.844], [5.832, 3.13, 6.186], [3.842, 0.404, 10.17], [2.469, 7.542, 7.225], [9.342, 5.638, 5.297], [0.56, 6.967, 11.385], [4.703, 0.441, 11.548], [9.357, 4.074, 5.744], [6.7, 7.83, 8.21], [0.802, 9.751, 7.224], [0.886, 6.744, 9.795], [0.252, 5.694, 8.705], [4.373, 0.968, 5.646], [9.897, 6.681, 7.705], [2.63, 5.498, 5.762], [7.965, 6.062, 9.74], [3.447, 0.871, 8.647], [7.494, 2.063, 12.857], [0.525, 0.651, 12.195], [6.053, 3.739, 11.484], [9.544, 6.469, 11.689], [7.42, 2.819, 6.466], [1.883, 1.278, 8.464], [3.627, 4.394, 12.611], [0.444, 3.66, 5.656], [4.423, 2.023, 8.082], [1.805, 4.212, 6.387], [0.62, 0.262, 8.463], [5.036, 8.492, 15.072], [3.784, 10.035, 7.786], [9.432, 7.019, 6.165], [6.34, 7.835, 6.632], [4.472, 9.91, 12.766], [10.001, 4.65, 9.698], [6.737, 7.072, 9.618], [1.411, 5.931, 12.336], [8.34, 2.939, 5.058], [7.462, 1.465, 7.399], [3.542, 6.888, 13.411], [6.29, 0.238, 11.266], [4.483, 3.436, 11.609], [8.948, 5.305, 10.734], [3.044, 5.892, 12.289], [3.541, 6.37, 6.81], [8.438, 3.956, 7.142], [7.731, 10.284, 9.232], [2.795, 9.296, 5.488], [7.46, 2.942, 11.534], [5.598, 9.187, 6.068], [0.496, 9.871, 9.803], [0.24, 7.899, 5.621], [10.552, 9.922, 11.387], [8.106, 2.645, 20.62], [1.328, 2.94, 16.763], [2.742, 6.109, 18.463], [9.237, 0.914, 18.832], [8.106, 9.646, 20.621], [4.268, 0.891, 21.118], [3.961, 6.274, 16.763], [1.602, 6.14, 22.213], [8.15, 0.893, 22.578], [10.634, 6.142, 20.819], [10.633, 2.642, 20.821], [7.9, 2.564, 18.522], [2.897, 4.391, 22.589], [1.603, 2.64, 22.213], [1.558, 8.102, 18.279], [6.864, 2.022, 16.837], [1.512, 4.381, 18.892], [8.15, 4.392, 22.576], [6.857, 2.64, 22.207], [4.228, 2.632, 17.048], [9.52, 4.391, 21.105], [2.678, 2.666, 18.349], [5.353, 4.514, 16.879], [7.95, 9.64, 18.518], [0.456, 0.891, 22.634], [1.31, 6.034, 16.912], [8.818, 1.23, 15.115], [5.71, 0.89, 22.639], [6.729, 4.288, 18.36], [4.046, 7.795, 18.954], [1.603, 9.64, 22.214], [0.456, 4.392, 22.635], [2.856, 6.144, 20.632], [6.578, 9.646, 17.011], [10.602, 4.43, 17.48], [9.222, 4.434, 19.035], [5.335, 0.81, 17.415], [10.632, 9.64, 20.822], [9.262, 2.942, 17.029], [1.555, 0.767, 18.108], [5.381, 9.64, 20.826], [6.856, 6.139, 22.207], [2.897, 0.894, 22.59], [5.709, 7.889, 22.638], [5.384, 7.963, 17.256], [9.52, 0.891, 21.106], [3.957, 0.951, 19.014], [2.855, 2.645, 20.63], [8.107, 6.144, 20.62], [7.822, 6.107, 18.473], [4.008, 9.647, 17.157], [2.898, 7.893, 22.587], [4.269, 7.89, 21.116], [9.279, 7.827, 18.972], [10.41, 7.709, 17.197], [5.71, 4.39, 22.638], [8.149, 7.892, 22.575], [6.117, 3.821, 15.167], [2.69, 9.726, 18.608], [6.94, 2.037, 14.793], [0.455, 7.889, 22.635], [5.381, 2.64, 20.826], [6.772, 7.881, 18.773], [6.857, 9.639, 22.208], [9.52, 7.89, 21.105], [9.37, 9.482, 16.997], [6.666, 0.837, 18.958], [5.384, 0.673, 14.98], [5.381, 6.14, 20.824], [4.268, 4.39, 21.117], [2.855, 9.647, 20.631], [4.019, 4.501, 18.793], [2.62, 7.747, 15.13], [8.866, 9.709, 11.504], [9.236, 6.059, 16.986], [6.499, 6.283, 16.847], [10.272, 1.049, 16.591], [0.624, 8.18, 15.369], [8.099, 8.202, 14.131], [2.901, 9.842, 14.764], [0.634, 3.014, 13.304]]}, "run_times": ["melt and quench of 2 cells with the learned potential PET-MAD, 64 runs (153 atoms): 3,071 to 5,132 s each on 4 vCPUs (AMD EPYC, Intel Xeon).", "r²SCAN relaxation, 125 runs (153 atoms): 310 to 4,930 s each on 16 vCPUs (AMD EPYC, Intel Xeon).", "HSE06 single point, 4 runs (153 atoms): 398 to 984 s each on 16 vCPUs (AMD EPYC, Intel Xeon).", "r²SCAN relaxation, with no result as it passed its time limit: 21,604 s on 16 vCPUs (AMD EPYC)."]}